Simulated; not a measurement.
{"formula": "BiTiNbO6", "space_group": "P1", "property": "surface energy and band edges", "of": {"face": "(0 1 1)", "terminations": ["Ti, with O at 0.17 Å and O at 0.33 Å beneath it as cut", "O, with Bi at 0.30 Å beneath it as cut"]}, "method": {"name": "r²SCAN on a slab", "program": "dft"}, "notes": ["The slab's two sides differ, so its energy and stress are their means, and any pair of numbers is in the order of the terminations.", "The slab is bare and stoichiometric. A learned potential (PET-OMat) chose its cut.", "The values leave out spin–orbit coupling.", "The remaining notes are on the crystal's structure and ground state.", "With spin–orbit coupling a gap in r²SCAN is usually too narrow, so it needn't be nearer the real one than the gap without."], "caution": "Some of these results are doubtful; see the notes after them.", "values": {"mean_surface_energy_J_per_m2": null, "ionisation_energy_eV": null, "electron_affinity_eV": null}, "structure": {"cell": {"a": 5.286, "b": 6.944, "c": 7.569, "alpha": 67.96, "beta": 69.97, "gamma": 81.75}, "sites": [["Bi", "1a", 0, 0, 0], ["Bi", "1a", 0.4645, 0.9902, 0.5027], ["Ti", "1a", 0.0103, 0.3565, 0.2367], ["Ti", "1a", 0.5243, 0.3655, 0.7208], ["Nb", "1a", 0.4336, 0.5996, 0.2819], ["Nb", "1a", 0.9295, 0.5887, 0.7968], ["O", "1a", 0.0111, 0.849, 0.7804], ["O", "1a", 0.1565, 0.6586, 0.1667], ["O", "1a", 0.1975, 0.3765, 0.9472], ["O", "1a", 0.2458, 0.5778, 0.5661], ["O", "1a", 0.2853, 0.2934, 0.3489], ["O", "1a", 0.4188, 0.1124, 0.739], ["O", "1a", 0.5664, 0.8641, 0.188], ["O", "1a", 0.6477, 0.6586, 0.6898], ["O", "1a", 0.7082, 0.4281, 0.4384], ["O", "1a", 0.7355, 0.5167, 0.0835], ["O", "1a", 0.7966, 0.2865, 0.8293], ["O", "1a", 0.8782, 0.0978, 0.3176]], "relaxed_in": "r²SCAN", "starting_structure": "a calculated one from the Materials Project", "slab": {"atoms": 54, "thickness_A": 17.2, "surface_cell": {"a": 5.29, "b": 8.13, "gamma": 101.3}}}, "ground_state": {"method": "r²SCAN", "program": "dft", "energy_above_hull_meV_per_atom": 10, "magnetic_order": "none"}, "notes_on_the_results": {"notes": ["As cut, the slab has an electric field inside, from a polar cut or from charge that passes between its sides, and it wasn't relaxed. Another termination of this face needn't have one. Such a field tilts a slab's levels, and makes its energy depend on its thickness. So its figures are unreliable, and none is given as a value.", "The cut breaks 4.7 Bi–O (2.28 to 2.59 Å), 4.7 Ti–O (1.86 to 1.92 Å) and 2.4 Nb–O (1.99 Å) bonds per nm², besides 4.7 Bi–O (2.70 to 2.79 Å) contacts, for the two new faces together.", "The remaining notes are on the crystal's structure and ground state.", "Without spin–orbit coupling, a wide gap in r²SCAN of an oxide of Bi is typically within about 10% of the measured edge of absorption."], "on_the_method": {"known_error": "None applies, since it gives no value."}}, "run_times": {"this_property": ["The learned potential PET-OMat, first guess at the structure, which DFT may not use (18 atoms): 18 s on 4 vCPUs (AMD EPYC).", "The learned potential PET-OMat, screening and relaxations of candidate slabs, 5 runs (at most 128 atoms): from 2.6 min (1 face) to 12 min (16 faces) on 16 vCPUs (AMD EPYC), summing to 26 min.", "r²SCAN single point, 17 runs: from 10 s (36 atoms, 24 k-points) to 7.7 min (108 atoms, 48 k-points, cell with vacuum) on 16 vCPUs (AMD EPYC), summing to 26 min.", "r²SCAN single point, 3 runs (18 atoms): from 27 s (54 k-points) to 28 s (60 k-points) on 4 vCPUs (AMD EPYC), summing to 82 s.", "r²SCAN relaxation in a fixed cell, 2 runs (6 k-points, cell with vacuum): 54 s (72 atoms, 7 steps) and 2.3 min (108 atoms, 11 steps) on 16 vCPUs (AMD EPYC).", "r²SCAN single point with band energies (108 atoms, 6 k-points, bands at 17 k-points, cell with vacuum): 2.3 min on 16 vCPUs (AMD EPYC).", "r²SCAN single point with band energies, 2 runs (18 atoms, bands at 1 k-point): 22 s (36 k-points) and 25 s (45 k-points) on 4 vCPUs (AMD EPYC).", "HSE06 single point with band energies (18 atoms, 45 k-points, bands at 7 k-points): 37 s on 16 vCPUs (AMD EPYC).", "HSE06 single point (72 atoms, 4 k-points, cell with vacuum): 2.3 min on 16 vCPUs (AMD EPYC).", "Together these used 16 vCPU-hours.", "These runs were for 8 cuts of its faces together."]}}